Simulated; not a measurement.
{"reaction": "SiCl2(OH)2 → SiCl2(OH) + OH", "what": "Loss of OH from dichlorodihydroxysilane as a radical, in the gas", "ligands": {"OH": "hydroxo"}, "about": "Each species is calculated as one uncharged molecule in vacuum, in its lowest form found, whatever its form in a real solid, liquid or vapour. Molecules are chosen to fill series, and some have never been made.", "series": ["Loss of OH from MCl2(OH)2 as a radical, in the gas", "Loss of X from SiCl2X2 as a radical, in the gas", "Loss of OH from Si(OH)2Z2 as a radical, in the gas", "Loss of OH from Si(OH)ₙCl₄₋ₙ as a radical, in the gas"], "method": {"program": "The DFT code, in Gaussian basis sets, with all electrons and scalar relativity (X2C).", "structures": "Shapes, conformers and spins were searched with the learned potential OrbMol-v2. The lowest few of each spin were then relaxed in PBE0-D3(BJ), which also gave the harmonic vibrations. That used x2c-TZVPPall on C and H, and the energies' basis on other atoms.", "energies": "Single points on those structures, each with a search for lower electronic states, in x2c-TZVPPall (quadruple zeta from K on) with added diffuse functions, and with no counterpoise correction. Open shells are unrestricted, and so is a singlet where that lowers it. Each species has the spin that is lowest in ωB97M-V, which is the main method. ωB97M(2) is a double hybrid.", "CCSD(T)": "On restricted Hartree–Fock orbitals, in x2c-TZVPPall, plus MP2's change on going to x2c-QZVPPall with added diffuse functions. Hf to Hg instead have cc-pwCVTZ-PP and cc-pwCVQZ-PP, with core potentials. The valence is correlated, with any shells just under it, and the rest is frozen. It isn't extrapolated to a complete basis.", "thermal_terms": "An ideal gas at 1 bar, of rigid rotors with PBE0-D3(BJ)'s unscaled harmonic vibrations. The entropy of modes under about 100 cm⁻¹ is damped by Grimme's formula. Only one conformer counts, so entropies and free energies of floppy molecules are rough. All the methods share these terms, and the spin–orbit shift.", "charges_and_bond_orders": "Intrinsic charges and spin populations come from the DFT code's own form of intrinsic atomic orbitals, and bond orders are Wiberg–Mayer indices in similar orbitals.", "spin_orbit_coupling": "Only degenerate radicals' first-order lowering is counted, from their PBE0 orbitals, or for a free atom from the DFT code's built-in PBE atom."}, "check_against_measurements": "This reaction counts as unchecked, as the check had too few cases like it. On 36 measured main-group bond enthalpies (nearly all to H, halogens or alkyls, and none of them to Ga or In), ωB97M-V is off by a mean of 10 kJ/mol (3.1%), and passes the marks that were set beforehand.", "check_of_the_search": "Of 139 random reactions that were searched again, with 2.5 times the effort and other random starts, 0 of 263 species and 2 of 32 saddles came out over 4 kJ/mol lower. The largest fall in a barrier was 41 kJ/mol (13%). The reaction enthalpies moved by a mean of 0.1 kJ/mol (0.04%). That leaves out 1 whose repeat hadn't ended.", "products_less_reactants": {"enthalpy_at_298_K_kJ_per_mol": {"ωB97M-V": 554.7, "PBE0-D3(BJ)": 528.1, "r²SCAN-D4": 527.6, "ωB97M(2)": 555.0, "CCSD(T)": 554.3}, "agreement": "The 5 values agree on its sign. They span 27 kJ/mol, or 5% of ωB97M-V's.", "its_parts_kJ_per_mol": {"ωB97M-V electronic energy": 567.5, "spin–orbit shift": -0.8, "PBE0-D3(BJ) zero-point energy": -17.1, "heating to 298 K": 5.1}, "PBE0-D3(BJ)_entropy_at_298_K_J_per_mol_K": 172, "ωB97M-V_Gibbs_energy_at_1_bar_kJ_per_mol": {"298 K": 503, "500 K": 468, "700 K": 433}, "D3(BJ)_dispersion's_part_of_PBE0's_value_kJ_per_mol": 4.1}, "the_broken_bond_in_PBE0-D3(BJ)": {"ligand": "OH", "distances_Å": {"Si–O": 1.614}, "bond_order": 0.81, "relaxed_force_constant_N_per_m": 528, "ligand's_intrinsic_charge_e": -0.43, "ligand's_Bader_charge_e": -0.8, "electronic_energy_to_part_the_unrelaxed_fragments_kJ_per_mol": 544, "their_relaxation_afterwards_kJ_per_mol": {"the rest": -4, "the ligand": -1}}, "ceilings_on_the_rate": {"method": "A rough ceiling, as no path was searched: the equilibrium constant, times the rate at which the two products would rejoin if every collision of hard spheres 5 Å across did so, and at most kT/h. A barrier to rejoining, a change of spin or the need to line up makes the real rate lower, perhaps by powers of ten. It's the forward rate alone, in the high-pressure limit, so a small molecule at a reactor's pressure can be far slower, and a surface far faster. The rates aren't checked against measurements, and an error of 10 kJ/mol changes one 8-fold at 300 °C. The methods share their entropies, whose error can be tenfold too, and isn't in the spread.", "200 °C": {"log10_of_the_rate_per_s": {"ωB97M-V": -42.2, "PBE0-D3(BJ)": -39.3, "r²SCAN-D4": -39.2, "ωB97M(2)": -42.2, "CCSD(T)": -42.2}, "spread_across_methods_in_powers_of_ten": 3.0, "in_ωB97M-V": {"set_by": "the products' parting", "ΔH_kJ_per_mol": 555, "log10_of_the_prefactor_of_exp(−ΔH/RT)_per_s": 19.0}}, "300 °C": {"log10_of_the_rate_per_s": {"ωB97M-V": -31.6, "PBE0-D3(BJ)": -29.1, "r²SCAN-D4": -29.1, "ωB97M(2)": -31.6, "CCSD(T)": -31.5}, "spread_across_methods_in_powers_of_ten": 2.5, "in_ωB97M-V": {"set_by": "the products' parting", "ΔH_kJ_per_mol": 554, "log10_of_the_prefactor_of_exp(−ΔH/RT)_per_s": 19.0}}, "400 °C": {"log10_of_the_rate_per_s": {"ωB97M-V": -24.1, "PBE0-D3(BJ)": -22.0, "r²SCAN-D4": -22.0, "ωB97M(2)": -24.1, "CCSD(T)": -24.1}, "spread_across_methods_in_powers_of_ten": 2.1, "in_ωB97M-V": {"set_by": "the products' parting", "ΔH_kJ_per_mol": 554, "log10_of_the_prefactor_of_exp(−ΔH/RT)_per_s": 18.9}}}, "species": [{"species": "SiCl2(OH)2", "name": "dichlorodihydroxysilane", "formula": "H2Cl2O2Si", "spin": "singlet", "starts_relaxed": {"by the learned potential": 32, "by DFT, until clearly higher": 5}, "in_PBE0-D3(BJ)": {"bonds_to_the_centre": [{"ligand": "Cl", "count": 2, "distances_Å": {"Si–Cl": 2.042}, "bond_order": 0.87, "relaxed_force_constant_N_per_m": 284, "ligand's_intrinsic_charge_e": -0.33}, {"ligand": "OH", "count": 2, "distances_Å": {"Si–O": 1.614}, "bond_order": 0.81, "relaxed_force_constant_N_per_m": 528, "ligand's_intrinsic_charge_e": -0.43}], "angles_degrees": {"Cl–Si–Cl": [107], "Cl–Si–O": [110, 112], "O–Si–O": [106]}, "centre's_charge_e": {"intrinsic": 1.52, "Bader": 3.14}, "dipole_moment_D": 0.43, "highest_filled_level_eV": -9.19, "orbital_gap_eV": 8.59, "zero_point_energy_kJ_per_mol": 85.0, "entropy_at_298_K_J_per_mol_K": 345, "strongest_harmonic_infrared_bands_[cm⁻¹,km/mol]": [[215, 164], [594, 266], [803, 212], [854, 242], [3947, 265]], "atoms_Å": "Si 0.000 0.000 0.000; Cl 1.982 -0.466 -0.150; Cl -0.225 1.870 -0.788; O -0.475 -0.071 1.541; H 0.125 0.246 2.215; O -0.934 -1.055 -0.789; H -1.020 -0.962 -1.737"}}, {"species": "SiCl2(OH)", "name": "dichloro(hydroxo)silicon", "formula": "HCl2OSi", "spin": "doublet", "⟨S²⟩_in_ωB97M-V": 0.751, "starts_relaxed": {"by the learned potential": 24, "by DFT, until clearly higher": 3}, "in_PBE0-D3(BJ)": {"bonds_to_the_centre": [{"ligand": "Cl", "count": 1, "distances_Å": {"Si–Cl": 2.043}, "bond_order": 0.97, "relaxed_force_constant_N_per_m": 274, "ligand's_intrinsic_charge_e": -0.29}, {"ligand": "Cl", "count": 1, "distances_Å": {"Si–Cl": 2.06}, "bond_order": 0.94, "relaxed_force_constant_N_per_m": 256, "ligand's_intrinsic_charge_e": -0.31}, {"ligand": "OH", "count": 1, "distances_Å": {"Si–O": 1.633}, "bond_order": 0.87, "relaxed_force_constant_N_per_m": 474, "ligand's_intrinsic_charge_e": -0.42}], "angles_degrees": {"Cl–Si–Cl": [110], "Cl–Si–O": [106, 110]}, "centre's_charge_e": {"intrinsic": 1.02, "Bader": 2.29}, "centre's_intrinsic_spin_population": 0.72, "dipole_moment_D": 1.82, "highest_filled_level_eV": -6.75, "orbital_gap_eV": 3.74, "zero_point_energy_kJ_per_mol": 45.4, "entropy_at_298_K_J_per_mol_K": 333, "strongest_harmonic_infrared_bands_[cm⁻¹,km/mol]": [[497, 58], [571, 170], [807, 255], [918, 59], [3910, 133]], "atoms_Å": "Si 0.000 0.000 0.000; Cl -1.278 -1.558 0.336; Cl 0.921 0.563 1.755; O -0.914 1.224 -0.576; H -0.537 2.106 -0.558"}}, {"species": "OH", "name": "hydroxyl radical", "formula": "HO", "smiles": "[OH]", "spin": "doublet", "⟨S²⟩_in_ωB97M-V": 0.753}], "run_times": ["search over shapes, conformers and spins, with the learned potential OrbMol-v2, 3 runs (2 to 7 atoms): 14 to 54 s each on 4 vCPUs (AMD EPYC, Intel Xeon).", "PBE0-D3(BJ) relaxations and vibrations, in the DFT code, 3 runs (2 to 7 atoms): 5 to 206 s each on 4 vCPUs (AMD EPYC).", "single points in four functionals, with PBE0's charges and bond orders, in the DFT code, 3 runs (2 to 7 atoms): 8 to 56 s each on 4 vCPUs (AMD EPYC).", "CCSD(T) in a triple-zeta basis, and MP2 in a quadruple-zeta one, in the DFT code, 2 runs (5 to 7 atoms): 33 to 38 s each on 8 vCPUs (AMD EPYC).", "CCSD(T) in a triple-zeta basis, and MP2 in a quadruple-zeta one, in the DFT code (2 atoms): 3 s on 4 vCPUs (AMD EPYC).", "PBE0-D3(BJ) single points of the two unrelaxed fragments, in the DFT code (5 atoms): 5 s on 4 vCPUs (AMD EPYC)."]}